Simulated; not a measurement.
{"formula": "C10H19NO6", "space_group": "P1", "property": "spin–orbit splittings at the band edges", "method": {"name": "r²SCAN with spin–orbit coupling", "program": "dft", "known_error": "In our tests on 11 semiconductors with no atom heavier than tellurium, r²SCAN's split-off energies were typically 5% under the measured ones (in Carrier and Wei, arXiv:cond-mat/0403409), while its gaps are usually too narrow, and its spin splittings have had only one test against measurement (Sakano et al., arXiv:1205.3005)."}, "notes": ["The bands, and so the gap, were made self-consistent with spin–orbit coupling, with no atom moved.", "Coordinates of k are in the reciprocal axes of the conventional cell.", "The remaining notes are on the crystal's structure and ground state.", "In a crystal of molecules, the gap in r²SCAN+rVV10 was typically 35 to 45% narrower than by G₀W₀ in our tests."], "values": {"r²SCAN_gap_without_the_coupling_eV": 5.64, "r²SCAN_gap_with_the_coupling_eV": 5.64, "valence_top_at": "zone-boundary point k = (0.5, 0, 0)", "conduction_bottom_at": "near k = (−0.25, 0.02, 0.04)", "valence_spin_splitting_meV": 0, "valence_spin_splitting_coefficient_α_eV_Å": "under 0.05", "conduction_spin_splitting_meV": 0}, "structure": {"cell": {"a": 5.168, "b": 5.448, "c": 10.159, "alpha": 103.12, "beta": 91, "gamma": 104.83}, "sites": [["C", "1a", 0, 0, 0], ["C", "1a", 0.0028, 0.074, 0.2921], ["C", "1a", 0.0894, 0.3086, 0.2299], ["C", "1a", 0.1123, 0.8995, 0.8662], ["C", "1a", 0.2033, 0.2353, 0.0929], ["C", "1a", 0.5637, 0.3379, 0.6639], ["C", "1a", 0.7361, 0.6184, 0.5234], ["C", "1a", 0.7932, 0.4794, 0.7705], ["C", "1a", 0.8157, 0.851, 0.1902], ["C", "1a", 0.9713, 0.7614, 0.626], ["H", "1a", 0.0347, 0.9651, 0.6188], ["H", "1a", 0.1399, 0.6736, 0.6009], ["H", "1a", 0.1354, 0.54, 0.0414], ["H", "1a", 0.2243, 0.0722, 0.8343], ["H", "1a", 0.2508, 0.7842, 0.8826], ["H", "1a", 0.2654, 0.6784, 0.3158], ["H", "1a", 0.3569, 0.1457, 0.392], ["H", "1a", 0.3865, 0.176, 0.1079], ["H", "1a", 0.3915, 0.4205, 0.6862], ["H", "1a", 0.5027, 0.1303, 0.663], ["H", "1a", 0.5735, 0.7152, 0.5395], ["H", "1a", 0.6298, 0.9019, 0.1706], ["H", "1a", 0.7024, 0.9679, 0.8814], ["H", "1a", 0.7237, 0.4723, 0.8707], ["H", "1a", 0.7593, 0.6724, 0.2261], ["H", "1a", 0.7961, 0.6141, 0.4211], ["H", "1a", 0.8954, 0.1285, 0.3819], ["H", "1a", 0.9083, 0.3711, 0.2123], ["H", "1a", 0.9555, 0.3799, 0.7559], ["O", "1a", 0.2318, -0.0036, 0.3306], ["O", "1a", 0.2758, 0.4484, 0.0315], ["O", "1a", 0.2789, 0.5066, 0.324], ["O", "1a", 0.6363, 0.3521, 0.5305], ["O", "1a", 0.7696, 0.0751, 0.9728], ["O", "1a", 0.9381, 0.7885, 0.0665], ["N", "1a", 0.8941, 0.7524, 0.7628]], "relaxed_in": "r²SCAN+rVV10", "starting_structure": "a measured one from the Crystallography Open Database"}, "ground_state": {"method": "r²SCAN+rVV10", "program": "dft", "energy_above_hull_meV_per_atom": 200, "magnetic_order": "none"}, "notes_on_the_results": {"notes": ["Without the coupling, neither edge is a threefold level that lies clear of the other bands, so no split-off energy is given.", "Spins at the valence edge: the band's two branches lie within 1 meV of each other. Near the zone-boundary point k = (0.5, 0, 0) they have no splitting that is linear in k, or one with a coefficient under 0.05 eV Å.", "Spins at the conduction edge: the band's two branches lie within 1 meV of each other. The edge is a valley away from the k-points at which time reversal makes them meet, so it has no linear coefficient."]}, "run_times": {"this_property": ["r²SCAN single point, 2 runs (36 atoms): 5 s (40 k-points) and 11 s (144 k-points) on 16 vCPUs (AMD EPYC).", "r²SCAN single point with band energies, 3 runs (36 atoms, 40 k-points): from 8 s (bands at 15 k-points) to 19 s (bands at 135 k-points) on 16 vCPUs (AMD EPYC), summing to 42 s.", "r²SCAN+SOC single point with band energies (36 atoms, 40 k-points, with a search for the band edges over many further k-points): 52 s on 16 vCPUs (AMD EPYC).", "Together these used 29 vCPU-minutes."]}}